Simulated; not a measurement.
{"property": "core-level binding energies and their shifts (XPS)", "surface": "hydroxylated α-Al₂O₃(0001), with 15.3 bridging OH per nm²", "species": "What this step leaves on the surface.", "step": "First ligand exchange, on hydroxylated α-Al₂O₃(0001), with 15.3 bridging OH per nm²: ZnEt₂ binds at O–H and loses Et as C₂H₆", "equation": "O–H* + ZnEt₂ → O–ZnEt* + C₂H₆", "notation": "A star marks what is bound to the surface. Et is ethyl.", "molecules": ["ZnEt₂, diethylzinc (DEZ)", "C₂H₆, ethane"], "structure_from": "r²SCAN+rVV10 in our DFT code relaxed it, after a search with a learned potential. In that functional the step's energy is -1.66 eV, where a negative one is downhill. That doesn't show that the step occurs, and the product may have lower forms.", "series": ["Core levels after a step on several surfaces: ZnEt₂ binds at X–H and loses Et as C₂H₆, changing the surface", "Core levels after a step on hydroxylated α-Al₂O₃(0001), with 15.3 bridging OH per nm²: ZnL₂ binds at O–H and loses L as HL, changing the ligand L", "Core levels after a step on hydroxylated α-Al₂O₃(0001), with 15.3 bridging OH per nm²: ZnEt₂ loses one Et after another, the first as it arrives from the gas, changing the number of ligands already lost"], "slab": "The slab was cut from the bulk crystal, with 4 Al–O₃–Al layers, of which the lowest is held. Each outer Al was replaced by three H. Its back is bare and relaxed. Here its cell has 49 Al, 84 O, 25 H, Zn and 2 C in all, on 1.37 nm², which makes 0.73 of the added species per nm².", "definition": "A binding energy is the energy that takes one electron out of that atom's core shell, with the other electrons relaxed and the nuclei held, as in the main line of an X-ray photoelectron spectrum (XPS). It counts from the clean face's vacuum level, with the substrate's own lines held where they are on the clean face, as spectra are aligned in practice. A measured spectrum counts from the sample's Fermi level, and so lies several eV lower, so it's the distances between the lines here, the substrate's included, that compare with one. A shift is this line less the other, so that a positive one is a higher binding energy. Its initial-state part is the change in the depth of the shell's Kohn–Sham level without a hole, and its final-state part is the rest, which is negative where the hole is better screened. Satellites, multiplets and vibrations are left out.", "method": "Plane-wave PAW DFT in VASP 6.6.1, in r²SCAN, HSE06 and PBEsol, all on that one structure, with a cutoff of 450 eV, real-space projectors, Gaussian smearing of 0.05 eV, the Γ point, and the Coulomb kernel cut off across the vacuum. The PAW files are Al_GW, O, H, Zn and C. Each energy is the difference of two self-consistent total energies, with and without the hole (ΔSCF). The hole is spherical and has no spin, and the rest of the core is frozen. The runs have no spin. The electron leaves the slab. Our own classical correction turns the thin slab, with a hole in every cell, into a thick solid with one hole. It treats the hole as a charge in a layered dielectric (after Komsa and Pasquarello, Phys. Rev. Lett. 110, 095505, 2013), whose permittivity is the slab's own answer to a field in r²SCAN. With a hole the bands' fillings are held, with few or no empty bands, so VASP's warnings of too few bands and of their order are expected. The energy is minimised until a step gains under 3 meV, or for at most 16 steps (twice, if those still gain over 30), in PBEsol from the ground state's orbitals, and then in each other functional from the last one's. That aims at the state which grows out of the ground state, though where the hole pulls an empty level down, electrons can drift into it. Charges are Bader's, from critic2, and count the hole's own. They're only a rough guide to a shift, since a hole makes its atom's basin swell, and the border between two atoms of one element moves easily. So a species' gain of Bader electrons overstates what the hole draws from the slab, most of all where its atom is bonded to the surface. A bond here is a distance within about 0.4 Å of the sum of two covalent radii.", "scale": "The calculation gives only differences, so each functional is made to match one measured line of each element, which no shift depends on: Zn 2p3/2 at 1021.8 eV from the Fermi level in zinc (as given by the X-Ray Data Booklet), with HSE06 made to match r²SCAN on ZnMe2 gas instead; C 1s at 290.84 eV in CH4 gas (as given by Wang and Chong, 2025); O 1s at 539.9 eV in H2O gas (as given by Ozaki et al., 2016); Al 2p3/2 at 72.7 eV from the Fermi level in aluminium (as given by Preobrajenski et al., 2021), with HSE06 made to match r²SCAN on AlCl3 gas instead. ", "known_errors": "Our lab check was on OH, water and small molecules on oxides, half of them on TiO₂. r²SCAN missed 14 measured shifts between two lines of one element in one sample by 0.30 eV on average, or 11% of their mean size (HSE06 by 0.31 eV and PBEsol by 0.29 eV), and by 1.1 at most, and had the right sign in 14 of the 14 of 0.2 eV or more. It missed 4 distances between lines of unlike elements by 0.34 eV on average, or 0.16% (HSE06 by 0.26 eV and PBEsol by 0.53 eV), and by 0.5 at most. That met our own marks. It had no case like this one, with such a species on this sort of substrate, so these values' errors may be larger. The scale of Zn and Al is set in a metallic crystal, and carries over to other materials less well. On such scales r²SCAN's binding energies of gases were off from measurements by -0.1 to +0.1 eV for Sn, -1.2 to -0.3 eV for Ti, -1.1 to -0.3 eV for Cr, +0.3 to +0.4 eV for Fe and +0.2 to +0.9 eV for Co (at most 0.3%), and no other element was tested. A distance between such a line and another element's has that error too, and shifts between like compounds should be surer. On the molecules by which we chose the PAW files, r²SCAN's shifts differed on average from those of all-electron PySCF, whose whole core relaxes, by 0.14 eV for Zn (6%; 3 molecules; 0.29 eV in the final-state part alone), 0.05 eV for C (1%; 10 molecules; 0.03 eV in the final-state part alone), 0.03 eV for O (2%; 8 molecules; 0.05 eV in the final-state part alone) and 0.15 eV for Al (6%; 6 molecules; 0.09 eV in the final-state part alone). In tests on a few insulators and semiconductors, a line moved by 0.03 eV on average and 0.16 at most with the holes twice as far apart, at the same coverage (21 holes, in PBEsol); by 0.03 eV on average and 0.10 at most with a thicker slab (9 holes, in PBEsol); by 0.01 eV on average and 0.08 at most with a finer k-mesh (15 holes, in PBEsol); by 0.03 eV on average and 0.13 at most with a cutoff of 600 eV and exact projectors (9 holes, in r²SCAN). Between our thin slabs of one compound, the distance of the substrate's own lines from each other varies by up to about 0.4 eV (0.7 in SrTiO₃). No shift of a surface species from a free molecule was checked against measurements, and such a one also has the error of the face's vacuum level. The lines are for this coverage, and include the field of the species in the other cells. In three PBEsol tests outside metals, a quarter of the coverage moved a line by 0.14 to 0.37 eV, or 14 to 27% of the species' change to the vacuum level. A line also depends on its structure: bonds 0.02 Å shorter moved one molecule's Hf 4f by 0.22 eV.", "substrate": {"about": "Its own lines are of a hole on one atom near the clean slab's middle, which is only 4 Å under its outermost atoms, moved by their initial-state shifts to the mean of that element's atoms there.", "binding_energy_eV": {"Al 2p3/2": {"r²SCAN": 77.52, "HSE06": 77.42, "PBEsol": 77.28}, "O 1s": {"r²SCAN": 534.24, "HSE06": 534.16, "PBEsol": 534.34}}, "standard_deviation_of_those_atoms'_levels_in_r²SCAN_eV": {"Al": 0.13, "O": 0.04}, "electronic_permittivity_in_the_slab's_middle_in_r²SCAN": 3.1, "change_of_the_vacuum_level_from_the_clean_face's_in_r²SCAN_eV": 0.47}, "lines": [{"line": "Zn 2p3/2", "atom": "Zn1", "which_is": "Zn in C2H5Zn, bonded to C, and to 3 O of the surface", "atoms_like_it_with_itself": 1, "bond_lengths_ang": {"C": [1.93], "surface O": [1.85, 2.21, 2.28]}, "height_over_the_clean_face's_outermost_heavy_atom_ang": 1.5, "binding_energy_eV": {"r²SCAN": 1025.62, "HSE06": 1025.65, "PBEsol": 1025.55}, "shifts": [{"from": "free ZnEt2's Zn bonded to 2 C", "eV": {"r²SCAN": -2.79, "HSE06": -2.76, "PBEsol": -2.81}, "initial-state_part_in_r²SCAN_eV": -2.05, "final-state_part_in_r²SCAN_eV": -0.74}], "in_r²SCAN": {"bader_charge_without_and_with_the_hole_e": [1.03, 1.61], "species'_gain_of_bader_electrons_with_the_hole": 0.21, "correction_for_the_hole's_images_already_included_eV": 2.41}}, {"line": "C 1s", "atom": "C2", "which_is": "C in C2H5Zn, bonded to 2 H, C and Zn", "atoms_like_it_with_itself": 1, "bond_lengths_ang": {"H": [1.09, 1.09], "C": [1.53], "Zn": [1.93]}, "height_over_the_clean_face's_outermost_heavy_atom_ang": 3.3, "binding_energy_eV": {"r²SCAN": 287.94, "HSE06": 287.94, "PBEsol": 288.07}, "shifts": [{"from": "free ZnEt2's C bonded to 2 H, C and Zn", "eV": {"r²SCAN": -1.52, "HSE06": -1.53, "PBEsol": -1.54}, "initial-state_part_in_r²SCAN_eV": -0.79, "final-state_part_in_r²SCAN_eV": -0.73}], "in_r²SCAN": {"bader_charge_without_and_with_the_hole_e": [-0.25, -1.1], "species'_gain_of_bader_electrons_with_the_hole": 0.16, "correction_for_the_hole's_images_already_included_eV": 2.63}}, {"line": "C 1s", "atom": "C3", "which_is": "C in C2H5Zn, bonded to 3 H and C", "atoms_like_it_with_itself": 1, "bond_lengths_ang": {"H": [1.1, 1.1, 1.1], "C": [1.53]}, "height_over_the_clean_face's_outermost_heavy_atom_ang": 3.3, "binding_energy_eV": {"r²SCAN": 288.99, "HSE06": 288.99, "PBEsol": 288.99}, "shifts": [{"from": "free ZnEt2's C bonded to 3 H and C", "eV": {"r²SCAN": -1.38, "HSE06": -1.38, "PBEsol": -1.42}, "initial-state_part_in_r²SCAN_eV": -0.55, "final-state_part_in_r²SCAN_eV": -0.83}], "in_r²SCAN": {"bader_charge_without_and_with_the_hole_e": [-0.03, -1.06], "species'_gain_of_bader_electrons_with_the_hole": 0.1, "correction_for_the_hole's_images_already_included_eV": 2.65}}, {"line": "O 1s", "atom": "O4", "which_is": "surface O bonded to H and 2 Al, and to Zn of the species", "atoms_like_it_with_itself": 2, "bond_lengths_ang": {"H": [0.98], "Al": [1.82, 2.0], "species Zn": [2.28]}, "hydrogen_bonds": ["donated to O, 2.11 Å from the H", "donated to O, 2.02 Å from the H"], "height_over_the_clean_face's_outermost_heavy_atom_ang": 0.0, "binding_energy_eV": {"r²SCAN": 535.44, "HSE06": 535.37, "PBEsol": 535.43}, "shifts": [{"from": "the substrate's own line", "eV": {"r²SCAN": 1.2, "HSE06": 1.21, "PBEsol": 1.09}, "initial-state_part_in_r²SCAN_eV": 0.65, "final-state_part_in_r²SCAN_eV": 0.55}], "in_r²SCAN": {"bader_charge_without_and_with_the_hole_e": [-1.51, -0.95], "range_of_the_like_atoms'_initial-state_shifts_from_this_one_eV": [0.0, 0.31], "correction_for_the_hole's_images_already_included_eV": 2.22}}, {"line": "O 1s", "atom": "O5", "which_is": "surface O bonded to 2 Al, and to Zn of the species", "atoms_like_it_with_itself": 1, "bond_lengths_ang": {"Al": [1.77, 1.87], "species Zn": [1.85]}, "hydrogen_bonds": ["accepted from O, 2.04 Å from the H"], "height_over_the_clean_face's_outermost_heavy_atom_ang": -0.1, "binding_energy_eV": {"r²SCAN": 533.45, "HSE06": 533.37, "PBEsol": 533.63}, "shifts": [{"from": "the substrate's own line", "eV": {"r²SCAN": -0.79, "HSE06": -0.78, "PBEsol": -0.71}, "initial-state_part_in_r²SCAN_eV": -0.86, "final-state_part_in_r²SCAN_eV": 0.07}], "in_r²SCAN": {"bader_charge_without_and_with_the_hole_e": [-1.5, -0.87], "correction_for_the_hole's_images_already_included_eV": 2.24}}], "agreement_of_the_functionals": {"shifts_whose_sign_they_agree_on": 5, "shifts_whose_sign_they_disagree_on": 0, "their_mean_span": "0.06 eV, or 4% of the shifts' mean size"}, "clean_face's_top_atoms'_binding_energies_in_r²SCAN_eV": ["O bonded to H and 2 Al, 0.0 Å deep: 535.89", "O bonded to 4 Al, 2.2 Å deep: 534.48"], "structure": {"about": "In Å, with z along the outward normal. The atoms with lines are numbered, and the rest of the species and the slab's nearest atoms follow.", "cell_ang": [[12.576, 0.0, 0.0], [-6.288, 10.891, 0.0], [0.0, 0.0, 21.0]], "atoms": ["Zn1 0.00 0.00 0.00", "C2 0.15 -0.67 1.80", "C3 0.49 -2.17 1.79", "O4 1.48 -0.94 -1.45", "O5 -0.18 1.04 -1.52", "H 1.44 -2.35 1.28", "H 0.59 -2.58 2.80", "H -0.28 -2.75 1.28", "H -0.79 -0.51 2.34", "H 0.91 -0.12 2.36", "H 2.23 -0.31 -1.45", "Al 0.92 2.18 -2.31", "Al 1.87 -2.45 -2.38", "Al 0.07 -0.34 -2.75", "H -2.22 1.19 -1.48", "O -1.05 -1.31 -1.44", "H 0.99 -3.78 -0.61", "H -0.64 -2.19 -1.39", "O 1.27 0.75 -3.65", "O 0.48 -1.99 -3.61", "O -0.42 2.67 -3.64", "O 2.99 -1.52 -3.62", "O -1.52 0.02 -3.65", "O 0.65 -3.53 -1.48", "O 2.50 1.69 -1.53", "O 3.38 -2.95 -1.52", "O 0.54 3.73 -1.45", "H 3.54 -2.69 -0.61", "O -3.00 0.60 -1.48", "O 4.33 -0.49 -1.48", "O -2.00 3.30 -1.53", "H -1.33 -3.69 -1.34", "H -1.78 3.44 -0.61", "H 2.66 1.91 -0.61"]}, "run_times": ["the ground state of a slab in VASP, in PBEsol and then r²SCAN and then HSE06, with its answer to a field (161 atoms): 2,648 s on 16 vCPUs (AMD EPYC).", "a core hole of a slab in VASP, in PBEsol and then r²SCAN and then HSE06, 5 runs (161 atoms): 874 to 1,174 s each on 16 vCPUs (AMD EPYC)."]}